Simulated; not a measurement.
{"formula": "CuS", "space_group": "P6_3/mmc", "property": "the optical frequencies, with the atoms that move in each", "method": {"name": "lattice dynamics at Γ, starting from the crystal as relaxed in PBE", "program": "our DFT code", "run_in": "PBE", "as_run": ["Our DFT code calculated the vibrations at Γ by perturbation theory in PBE, for the relaxed crystal."], "in_general": "The harmonic frequencies at the zone centre of the primitive cell are calculated in the ground state's own method and magnetic order, for a metal or an insulator. They leave out the longitudinal shift, anharmonicity and the rest of the zone, so they can't show that a crystal is stable. Against 15 or more crystals' measurements, r²SCAN's and HSE06's highest frequency was typically 2 or 3% off, more if soft. Our DFT code gives the force constants, or VASP the forces on displaced atoms, from which our own scripts take them. The scripts impose the crystal's symmetry and the acoustic sum rule, and find the modes."}, "notes": ["Our DFT code calculated the vibrations at Γ by perturbation theory in PBE, for the relaxed crystal."], "caution": "Some of these results are doubtful; see the notes after them.", "values": {"lowest_optical_vibration_at_Γ_in_cm⁻¹": -15, "highest_vibration_at_Γ_without_the_longitudinal_shift_in_cm⁻¹": 428}, "structure": {"cell": {"a": 3.805, "c": 16.5}, "sites": [["Cu", "2c", "1/3", "2/3", 0.25], ["Cu", "4f", "1/3", "2/3", 0.607], ["S", "2d", "1/3", "2/3", 0.75], ["S", "4e", 0, 0, 0.0643]], "relaxed_in": "PBE", "starting_structure": "a measured one from the Crystallography Open Database"}, "notes_on_the_results": {"notes": ["Optical vibrations at Γ in cm⁻¹, each with the element that has the largest share of its kinetic energy: 15i (×2, 68% Cu), 9i (×2, 69% Cu), 16 (92% Cu), 19 (99% Cu), 26 (×2, 68% Cu), 62 (×2, 79% Cu), 64 (×2, 79% Cu), 101 (87% Cu), 107 (77% Cu), 140 (100% Cu), 188 (63% S), 205 (77% S), 227 (×2, 68% S), 227 (×2, 68% S), 249 (86% S), 253 (×2, 79% S), 254 (×2, 79% S), 263 (96% S), 343 (×2, 67% S), 344 (×2, 67% S), 425 (100% S), 428 (100% S).", "The lowest frequency is too near zero to tell whether the crystal would distort, since for such a vibration a real one under 36 cm⁻¹ can't be told from an imaginary one.", "By site, the lowest vibration's kinetic energy is 64% Cu1 and 31% S1.", "With an imaginary vibration, no element's frequency in step with its copies is given, nor the root mean square of all."], "on_the_method": {"caveats": ["The lowest frequency is too near zero to tell whether the crystal would distort, since for such a vibration a real one under 36 cm⁻¹ can't be told from an imaginary one."]}}, "run_times": {"this_calculation": ["Our DFT code, PBE DFPT Γ-point phonons with their ground state (12 atoms, 507 k-points): 2.8 min on 16 vCPUs (AMD EPYC)."]}}